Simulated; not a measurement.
{"material": "amorphous SiO₂/largely crystalline HfO₂ with an oxide layer of 50% Ag and 50% Ba", "family": "dipole layers between amorphous silica and largely crystalline hafnia", "design": {"dopant": "Ag", "codopant": "Ba", "share": 50}, "added_cations_1e14_per_cm2": {"Ag": 3.63, "Ba": 3.63}, "method": "Learned potentials made this structure. NEP89 quenched the two films, and PET-MAD relaxed them, and then, with every mass set to 25 u, melted the middle of the stack at 5000 K, held it at 3200 K for 4.5 ps, cooled it to 1400 K in 9 ps and then to 100 K, and relaxed it. r²SCAN at 500 eV (PAW, Γ point, dipole correction) then relaxed it for up to 12 steps, towards 0.12 eV/Å. Atoms tagged 0 stayed where the potentials put them, and those tagged 2 moved as one body. The undoped stacks' and crystalline oxides' values were calculated beforehand in the DFT code, with the same PAW files. A threshold shift is the vacuum step of a blank, which is the same stack with a layer of HfO₂, less this stack's.", "check_against_measurements": "This method missed its check: for six elements, differences between mean shifts were 0.32 V off, where 0.25 was allowed and predicting no change gives 0.44. That supports a large change's direction, and not its size. The other quantities are unchecked. No measured shift was compared for Ag. No measured shift was compared for Ba.", "limits": "There is no silicon channel, gate metal or fixed charge, and the layer was put at the interface by hand. The potentials have no explicit long-range electrostatics. PET-MAD's energies favour large dipoles more than r²SCAN's do, so it probably exaggerates differences between layers. The slab's free faces can set its gap. The melt's height is fixed by an assumed volume for each oxide, which the added thickness mostly repeats.", "note": "This is one small glass. Its step scatters from glass to glass by 0.6 to 1.2 V, depending on the layer, so only the mean of many is a prediction. A state's shares are as the DFT code divides it among the atoms, and another division would give other shares.", "zero_of_the_shifts": "The blank only adds HfO₂ to HfO₂, which should shift nothing, yet its vacuum step lies 0.26 ± 0.05 V from that of the stack with no layer, for an unknown cause. So the zero of these shifts is unsure by about that much, and those from the blank were mostly more negative than the measured ones.", "threshold_shift_of_all_cells_V": {"mean": -1.157, "standard_error": 0.089, "cells": 121, "mean_from_the_stack_with_no_layer": -0.899}, "r2SCAN": {"vacuum_step_hafnia_less_silica_eV": -0.359, "slab_gap_eV": 2.033, "highest_filled_state_shares": {"Si": 0.01, "O": 0.52, "Hf": 0.02, "Ba": 0.0, "Ag": 0.44}, "lowest_empty_state_shares": {"Si": 0.02, "O": 0.35, "Hf": 0.03, "Ba": 0.06, "Ag": 0.54}, "threshold_shift_V": -1.573, "largest_force_left_eV_per_angstrom": 0.118, "dopants": {"Ag": {"effective_coordination_number": 2.68, "oxygen_bond_angstrom": 2.271, "share_of_its_oxygens_on_Si": 0.55, "share_of_its_oxygens_on_Hf": 0.45}, "Ba": {"effective_coordination_number": 5.18, "oxygen_bond_angstrom": 2.704, "share_of_its_oxygens_on_Si": 0.61, "share_of_its_oxygens_on_Hf": 0.44}}, "Si_O_Si_bridges": 43, "oxygens_on_one_Si": 10, "O_O_bonds": 0}, "structure_from_the_learned_potentials": {"cell_angstrom": [10.5, 10.5, 29.0], "elements": "Si O O O O Si Si O O O Si O Si O O Si Si O Si Si O O O O O O O Si O O Si O O O O O O O Si O Si Si O O Si O Si O O O O Si O O O O Si O O O Si O O Si O O Si O O Si Si Si O Hf Hf O O O O O O O O Hf O Hf O O O O O Hf O Hf O Hf O O O O O Hf Hf O O Hf Hf O O O O O Hf Hf O O O O Hf Hf O O O O Hf Hf O O O O Hf Hf O O Hf Hf O Hf Hf O O O Hf O O Ba Ag O O O Ba Ag Ba O Ba Ag O Ag", "tags": "00000101101101110010101010110010110000110110010101101101111000011010010022122212111111222121212112212111221211122211112212211211122222211221221111111111111111", "positions_angstrom": [[2.89, 8.423, 5.775], [7.888, 6.806, 6.123], [8.286, 2.009, 7.101], [9.665, 8.575, 5.627], [4.387, 8.602, 5.199], [3.305, 5.06, 16.72], [6.776, 9.222, 8.656], [6.164, 2.282, 10.654], [10.374, 3.453, 12.428], [8.072, 8.752, 7.792], [7.155, 9.48, 13.022], [0.436, 4.992, 9.951], [1.938, 3.24, 6.842], [7.114, 0.54, 12.458], [8.922, 5.24, 13.677], [9.51, 5.729, 9.867], [1.843, 8.073, 8.316], [3.144, 2.26, 6.362], [9.66, 8.558, 11.393], [1.388, 6.0, 6.317], [8.72, 1.763, 10.667], [4.971, 0.527, 5.61], [4.638, 7.077, 10.769], [1.742, 9.541, 5.418], [8.583, 4.893, 10.94], [8.966, 5.626, 8.311], [9.634, 7.242, 10.404], [8.933, 4.252, 12.45], [0.643, 9.047, 7.775], [0.4, 2.81, 6.538], [9.972, 0.872, 10.143], [2.182, 4.626, 6.079], [6.561, 8.371, 9.97], [7.712, 3.118, 12.651], [7.006, 9.18, 5.364], [5.868, 2.868, 6.054], [1.496, 6.551, 7.848], [10.315, 5.756, 6.019], [3.002, 6.812, 10.793], [6.994, 0.366, 9.105], [8.16, 8.385, 6.198], [7.424, 1.871, 11.64], [4.296, 9.746, 10.663], [10.125, 0.452, 6.147], [8.85, 5.644, 6.688], [0.702, 1.227, 11.157], [0.329, 9.528, 6.237], [2.186, 7.974, 9.886], [4.987, 1.571, 8.113], [4.013, 4.566, 15.404], [2.47, 6.852, 12.26], [9.874, 1.693, 7.119], [9.721, 9.8, 10.308], [5.116, 2.084, 16.23], [2.157, 7.042, 5.339], [8.262, 8.66, 12.196], [5.281, 8.585, 11.007], [3.032, 5.43, 9.916], [0.288, 8.62, 12.51], [5.635, 9.435, 7.529], [4.702, 1.822, 6.521], [6.578, 3.609, 8.415], [3.113, 8.473, 7.392], [1.162, 2.519, 12.1], [3.544, 8.577, 18.153], [1.97, 3.516, 8.427], [1.879, 4.304, 9.821], [10.328, 1.296, 8.604], [8.047, 4.34, 6.224], [6.221, 1.824, 9.104], [7.188, 3.207, 6.946], [5.518, 9.542, 5.916], [3.443, 2.161, 21.973], [10.442, 0.691, 23.366], [1.467, 7.66, 17.829], [6.938, 2.161, 21.977], [5.187, 4.648, 23.743], [5.193, 7.09, 23.794], [5.182, 8.792, 20.164], [5.194, 9.898, 23.739], [1.932, 1.89, 13.352], [3.312, 1.104, 18.099], [8.686, 8.798, 20.178], [3.384, 10.091, 19.635], [2.009, 6.025, 16.561], [0.013, 5.036, 19.608], [10.439, 4.689, 21.786], [10.437, 7.412, 21.98], [10.447, 9.94, 21.782], [1.685, 0.844, 20.029], [1.695, 9.895, 23.737], [5.311, 7.504, 18.588], [3.44, 4.69, 21.787], [3.507, 4.962, 19.675], [10.44, 2.164, 21.98], [6.983, 4.869, 19.655], [1.614, 8.804, 19.913], [3.44, 7.41, 21.983], [8.688, 4.648, 23.741], [7.012, 6.3, 18.106], [6.945, 7.408, 21.974], [1.639, 2.281, 18.6], [8.631, 7.516, 18.612], [8.63, 3.564, 20.085], [1.694, 1.837, 23.789], [3.443, 0.691, 23.364], [5.263, 2.149, 18.274], [8.686, 7.093, 23.801], [5.226, 6.112, 20.063], [0.103, 1.051, 18.022], [6.918, 3.57, 18.083], [3.446, 9.935, 21.782], [6.941, 5.942, 23.37], [8.689, 3.278, 22.268], [5.098, 3.513, 19.958], [3.062, 3.787, 17.865], [1.846, 6.087, 19.45], [6.932, 8.795, 18.205], [6.939, 0.693, 23.368], [8.69, 8.528, 22.265], [5.136, 0.749, 19.801], [1.688, 4.645, 23.742], [8.694, 9.901, 23.733], [8.665, 2.185, 16.301], [8.718, 2.297, 18.257], [1.69, 8.526, 22.265], [1.456, 8.669, 16.064], [7.428, 9.546, 14.596], [1.777, 3.594, 20.161], [5.188, 1.842, 23.796], [5.189, 3.28, 22.268], [5.193, 8.526, 22.267], [1.684, 7.087, 23.795], [6.941, 9.938, 21.785], [10.436, 5.941, 23.371], [6.952, 10.227, 19.669], [10.251, 6.417, 18.021], [1.691, 3.279, 22.266], [3.437, 5.94, 23.373], [8.714, 6.071, 20.012], [8.688, 1.841, 23.795], [6.942, 4.686, 21.786], [10.453, 10.181, 19.644], [5.767, 8.74, 12.568], [2.136, 3.352, 11.098], [7.004, 3.982, 15.439], [6.127, 0.42, 15.52], [8.734, 0.804, 19.786], [10.492, 3.576, 18.251], [4.239, 5.904, 17.798], [2.477, 9.867, 12.365], [5.853, 5.284, 9.876], [9.756, 10.399, 15.729], [10.145, 8.906, 18.042], [0.858, 6.485, 14.143], [3.474, 2.242, 14.852], [6.936, 1.044, 18.106], [2.961, 10.245, 16.228]]}, "structure_after_r2SCAN": {"cell_angstrom": [10.5, 10.5, 29.0], "elements": "Si O O O O Si Si O O O Si O Si O O Si Si O Si Si O O O O O O O Si O O Si O O O O O O O Si O Si Si O O Si O Si O O O O Si O O O O Si O O O Si O O Si O O Si O O Si Si Si O Hf Hf O O O O O O O O Hf O Hf O O O O O Hf O Hf O Hf O O O O O Hf Hf O O Hf Hf O O O O O Hf Hf O O O O Hf Hf O O O O Hf Hf O O O O Hf Hf O O Hf Hf O Hf Hf O O O Hf O O Ba Ag O O O Ba Ag Ba O Ba Ag O Ag", "tags": "00000101101101110010101010110010110000110110010101101101111000011010010022122212111111222121212112212111221211122211112212211211122222211221221111111111111111", "positions_angstrom": [[2.89, 8.423, 5.775], [7.888, 6.806, 6.123], [8.286, 2.009, 7.101], [9.665, 8.575, 5.627], [4.387, 8.602, 5.199], [3.129, 5.187, 16.196], [6.776, 9.222, 8.656], [6.056, 2.233, 10.639], [10.228, 3.459, 12.358], [8.072, 8.752, 7.792], [7.13, 9.419, 12.95], [0.382, 4.934, 9.946], [1.938, 3.24, 6.842], [7.164, 0.465, 12.337], [8.725, 5.319, 13.505], [9.488, 5.719, 9.849], [1.843, 8.073, 8.316], [3.144, 2.26, 6.362], [9.591, 8.582, 11.311], [1.388, 6.0, 6.317], [8.623, 1.818, 10.547], [4.971, 0.527, 5.61], [4.619, 7.053, 10.725], [1.742, 9.541, 5.418], [8.48, 4.89, 10.838], [8.966, 5.626, 8.311], [9.673, 7.218, 10.396], [8.795, 4.256, 12.357], [0.643, 9.047, 7.775], [0.4, 2.81, 6.538], [9.854, 0.858, 10.095], [2.182, 4.626, 6.079], [6.551, 8.346, 9.946], [7.604, 3.108, 12.556], [7.006, 9.18, 5.364], [5.868, 2.868, 6.054], [1.496, 6.551, 7.848], [10.315, 5.756, 6.019], [2.984, 6.818, 10.795], [6.99, 0.365, 9.084], [8.16, 8.385, 6.198], [7.358, 1.843, 11.571], [4.286, 9.733, 10.594], [10.125, 0.452, 6.147], [8.85, 5.644, 6.688], [0.542, 1.175, 11.151], [0.329, 9.528, 6.237], [2.18, 7.968, 9.873], [4.987, 1.571, 8.113], [3.759, 4.676, 14.849], [2.466, 6.979, 12.258], [9.874, 1.693, 7.119], [9.52, 9.797, 10.206], [5.026, 2.281, 15.76], [2.157, 7.042, 5.339], [8.201, 8.541, 12.13], [5.251, 8.563, 10.956], [2.97, 5.394, 9.997], [0.224, 8.791, 12.396], [5.635, 9.435, 7.529], [4.702, 1.822, 6.521], [6.578, 3.609, 8.415], [3.113, 8.473, 7.392], [0.983, 2.476, 12.066], [3.372, 8.725, 17.601], [1.97, 3.516, 8.427], [1.835, 4.264, 9.842], [10.328, 1.296, 8.604], [8.047, 4.34, 6.224], [6.216, 1.822, 9.09], [7.188, 3.207, 6.946], [5.518, 9.542, 5.916], [3.251, 2.322, 21.404], [10.25, 0.852, 22.798], [1.275, 7.825, 17.347], [6.746, 2.322, 21.409], [4.995, 4.809, 23.174], [5.001, 7.25, 23.225], [4.996, 8.948, 19.594], [5.002, 10.059, 23.17], [1.621, 1.819, 13.366], [3.147, 1.253, 17.567], [8.5, 8.957, 19.602], [3.214, 10.25, 19.09], [1.84, 6.155, 16.121], [-0.186, 5.178, 19.044], [10.247, 4.85, 21.217], [10.245, 7.573, 21.412], [10.255, 10.101, 21.213], [1.5, 0.992, 19.475], [1.503, 10.056, 23.168], [5.133, 7.657, 18.018], [3.248, 4.85, 21.219], [3.324, 5.129, 19.132], [10.248, 2.324, 21.411], [6.808, 5.053, 19.105], [1.43, 8.954, 19.333], [3.248, 7.571, 21.415], [8.496, 4.809, 23.173], [6.835, 6.443, 17.517], [6.752, 7.569, 21.406], [1.462, 2.429, 18.057], [8.447, 7.676, 18.028], [8.476, 3.747, 19.514], [1.502, 1.998, 23.221], [3.251, 0.852, 22.796], [5.08, 2.307, 17.801], [8.494, 7.254, 23.232], [5.043, 6.286, 19.504], [-0.065, 1.209, 17.461], [6.732, 3.719, 17.581], [3.254, 10.096, 21.214], [6.749, 6.103, 22.801], [8.497, 3.439, 21.7], [4.902, 3.682, 19.425], [2.892, 3.926, 17.332], [1.665, 6.251, 18.917], [6.735, 8.95, 17.651], [6.747, 0.854, 22.8], [8.498, 8.689, 21.697], [4.951, 0.903, 19.293], [1.496, 4.806, 23.173], [8.502, 10.062, 23.165], [8.456, 2.348, 15.761], [8.54, 2.448, 17.696], [1.498, 8.687, 21.697], [1.334, 8.791, 15.559], [7.418, 9.515, 14.507], [1.587, 3.755, 19.598], [4.996, 2.002, 23.227], [4.997, 3.441, 21.699], [5.001, 8.687, 21.698], [1.492, 7.248, 23.227], [6.749, 10.099, 21.216], [10.244, 6.102, 22.803], [6.774, 10.366, 19.122], [10.065, 6.56, 17.46], [1.499, 3.44, 21.697], [3.245, 6.101, 22.804], [8.52, 6.252, 19.44], [8.496, 2.002, 23.226], [6.749, 4.847, 21.218], [10.261, 10.341, 19.08], [5.72, 8.714, 12.519], [2.026, 3.267, 11.1], [6.666, 4.295, 15.066], [6.052, 0.5, 15.24], [8.562, 0.962, 19.23], [10.324, 3.732, 17.681], [4.116, 6.014, 17.226], [2.496, 9.84, 12.393], [5.959, 5.302, 9.95], [9.826, 10.665, 15.136], [9.971, 9.062, 17.478], [0.614, 6.583, 13.936], [3.313, 2.289, 14.563], [6.748, 1.205, 17.603], [3.001, 10.261, 15.71]]}, "run_times": ["melt and quench of 2 cells with the learned potential PET-MAD, 64 runs (158 atoms): 1,926 to 5,491 s each on 4 vCPUs (AMD EPYC, Intel Xeon).", "r²SCAN relaxation, 122 runs (158 atoms): 113 to 1,238 s each on 16 vCPUs (AMD EPYC, Intel Xeon).", "HSE06 single point, 3 runs (158 atoms): 436 to 869 s each on 16 vCPUs (AMD EPYC, Intel Xeon)."]}